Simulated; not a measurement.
{"formula": "Bi2GeTe4", "space_group": "R-3m", "property": "point defect", "of": {"defect": "Bi vacancy"}, "method": {"name": "HSE06 supercell at one k-point, with the atoms held where r²SCAN+rVV10 left them after a search in PBEsol, and corrected for its size", "program": "VASP 6.6.1, with our DFT code for the band gap and the permittivities, and pydefect 0.10.1 for the correction", "known_error": "This sort of defect wasn't checked systematically, but donors' levels deeper than 0.1 eV were 0.3 eV from measured ones on average, and anion vacancies' 0.5 eV."}, "notes": ["Charges from +3 to −3 were calculated, in a supercell of 49 atoms whose images lie 11.5 Å apart. There, at one mean-value k-point, away from Γ, VASP relaxed 49 defect structures with PBEsol, and then, with r²SCAN+rVV10, the best at each charge that the defect held. A relaxation stops, often at its first step in the second functional, once it is predicted to gain under 4 meV more in the first or 8 meV in the second, and that gain is counted. One that runs out of steps may have up to 50 meV left. The size correction (after Kumagai and Oba) uses a static permittivity of 32 to over 200 by axis.", "The remaining notes are on the crystal's structure and ground state.", "Without spin–orbit coupling, the gap in r²SCAN+rVV10 of a compound of Pb, Bi or Po can be far wider than the real one, as it is in PbTe and Bi₂Te₃.", "With spin–orbit coupling a gap in r²SCAN+rVV10 is usually too narrow, so it needn't be nearer the real one than the gap without."], "caution": "Some of these results are doubtful; see the notes after them.", "structure": {"cell": {"a": 4.335, "c": 41.922}, "sites": [["Bi", "6c", 0, 0, 0.4225], ["Ge", "3a", 0, 0, 0], ["Te", "6c", 0, 0, 0.1308], ["Te", "6c", 0, 0, 0.294]], "relaxed_in": "r²SCAN+rVV10", "starting_structure": "a calculated one from the Materials Project"}, "values": {"host_band_gap_eV": 1.0, "stable_charges": [3, -3], "further_charges_may_be_stable": true, "transition_levels": [{"charges": "+3/-3", "above_valence_band_eV": 0.21, "below_conduction_band_eV": 0.8}]}, "ground_state": {"method": "r²SCAN+rVV10", "program": "our DFT code", "energy_above_hull_meV_per_atom": 22, "magnetic_order": "none"}, "notes_on_the_results": {"notes": ["VASP then ran HSE06 on six of the defect's structures and on the perfect cell, with the atoms held. Those are the states that were stable in r²SCAN or might become so, and the hybrid hasn't tested any other charge. The valence-band top is the perfect cell's highest level, moved by r²SCAN's step from its k-point to the true top, and the gap of 1.0 eV is HSE06's by our DFT code. Spin–orbit coupling is left out, and may narrow that gap by up to about 1 eV.", "As the Fermi level rises through the gap, the defect's charge goes from +3 to −3. (+3/−3) lies 0.21 eV above the valence-band top and 0.80 eV below the conduction-band bottom. It takes more than one electron at once (negative U), and there the charge +2 lies 0.18 eV higher, +1 lies 0.04 eV higher, 0 lies 0.61 eV higher by a hydrogen-like estimate, −1 lies 0.40 eV higher by a hydrogen-like estimate and −2 lies 0.20 eV higher by a hydrogen-like estimate.", "Counting from the valence-band top, the study from r²SCAN+rVV10's energies, in the same gap, has (+3/−3) at 0.15 eV.", "At a charge of −3, its 6 nearest Te (at first 3.05 to 3.26 Å away) move about 0.05 Å inwards. At a charge of +3, one Te atom nearby moves 3.5 Å, into the empty site, and then has 5 Te at 2.90 to 3.23 Å.", "At a charge of −1 or above, the vacancy's holes can bond the anions around it in many ways. So further starting structures brought those anions together, or moved one towards the empty site. The most promising new structures, if any, were also relaxed in r²SCAN+rVV10, and count where it finds them clearly lower. A still lower one isn't ruled out. That near the valence-band top, and at so high a charge, (+3/−3) may not lie in the gap at all, given the error of the correction for the cell's size.", "At a charge of +3 it has in effect become Te on Bi's site beside a vacancy of Te. No barrier to that change was calculated, so a plain vacancy may persist, with other levels. Only the nearest neighbours are listed, so longer bonds may be left out."]}, "run_times": {"this_property": ["Our DFT code, r²SCAN single point, 2 runs (7 atoms): 5 s (49 k-points) and 6 s (196 k-points) on 4 vCPUs.", "Our DFT code, r²SCAN single point with band energies, 4 runs (7 atoms): from 6 s (49 k-points, bands at 42 k-points) to 17 s (49 k-points, bands at 24 k-points) on 4 vCPUs (Intel Xeon), summing to 42 s.", "Our DFT code, HSE06 single point with band energies (7 atoms, 100 k-points, bands at 6 k-points): 2.0 min on 16 vCPUs (Intel Xeon 6975P-C).", "Our DFT code, r²SCAN DFPT Γ-point phonons, permittivity and Born charges with their ground state (7 atoms, 98 k-points, 784-point k-mesh for the density and further k-points of its own for the field's response): 7.8 min on 4 vCPUs (Intel Xeon 6975P-C).", "Our DFT code, r²SCAN DFPT Γ-point phonons with their ground state (7 atoms, 432 k-points): 5 s on one H100 GPU.", "pydefect, finite-size charge corrections, 55 runs: 2 to 4 s each on 4 vCPUs, summing to 2.4 min.", "Its runs, timed or not, include those on the perfect crystal, and the semilocal search for the defect's structures."]}}